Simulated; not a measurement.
{"formula": "Y5As3", "space_group": "P6_3/mcm", "property": "Bader charges", "method": {"name": "r²SCAN, with Bader's analysis of the density", "program": "our DFT code", "known_error": "In our tests on over 100 crystals, our DFT code's and VASP's mean charges of an element differed by 0.01 e in the median, and by about 0.3 e at most, in perchlorates, where our DFT code's match a calculation with all the electrons."}, "notes": ["Sites are numbered by element in the order of the structure's list, and are given only where an element's atoms differ by 0.05 e or more.", "A Bader charge is not an oxidation state: in a salt it's usually smaller, and in an alloy it also counts how the atoms share the space.", "Our own script averages the atoms' charges, and gives any maximum of the density on a bond between two like atoms of a non-metal or metalloid to those atoms.", "Electrons between the atoms, as in an electride, count as an atom's unless the density has a maximum there."], "caution": "The crystal's structure or ground state is in some doubt; see the notes after the results.", "structure": {"cell": {"a": 8.51, "c": 6.111}, "sites": [["Y", "4d", "1/3", "2/3", 0], ["Y", "6g", 0.2512, 0, 0.25], ["As", "6g", 0.6152, 0, 0.25]], "relaxed_in": "r²SCAN", "starting_structure": "a calculated one from the Open Quantum Materials Database"}, "values": {"mean_charges_e": {"Y": 1.34, "As": -2.09}, "charges_of_unlike_sites_e": {"Y1": 1.28, "Y2": 1.38}, "mean_basin_volumes_Å3": {"Y": 18.3, "As": 31.8}, "electrons_outside_the_atoms_per_formula_unit": 0.41}, "ground_state": {"method": "r²SCAN", "program": "our DFT code", "energy_above_hull_meV_per_atom": 105, "magnetic_order": "antiferromagnetic", "kind_of_order_is_decided_in_this_method": false}, "notes_on_the_results": {"notes": ["The density has maxima away from the nuclei, whose 0.41 electrons per formula unit belong to no atom.", "The basins leave out 2% of the cell, where the density is under 0.001 electrons per bohr³ or belongs to no atom.", "The remaining notes are on the crystal's structure and ground state.", "Another structure of this formula, one built by analogy with a form of Y₅Sb₃, in space group Pnma, lies 6 meV per atom below the crystal.", "The magnetic order is undecided, since the lowest states are too close to rank with confidence. DFT often gives a metal weak moments that the real one lacks, so this one's may not be real."]}, "run_times": {"this_property": ["Our DFT code, r²SCAN single point with Bader charges (16 atoms, 288 k-points, spin-polarised): 83 s on 16 vCPUs (Intel Xeon)."]}}